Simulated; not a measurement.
{"formula": "Ba2YSbO6", "space_group": "Fm-3m", "property": "surface energy and band edges", "of": {"face": "(1 0 0)", "terminations": ["O, with 2 Ba at 0.12 Å beneath it as cut", "YSbO4, with O at 1.99 Å beneath it as cut"]}, "method": {"name": "r²SCAN on a slab, with HSE06 for the band edges that are marked so", "program": "dft", "known_error": "In our tests on ten faces, ionisation energies were on average 0.4 eV off in HSE06 and 0.8 in r²SCAN, and up to 1.1 and 1.7 too low (MgO), and seven faces' affinities 0.3 and 0.4 eV off on average, and up to 0.9 and 1.2; the surface energy is untested."}, "notes": ["The band edges are the crystal's own, and leave out the face's states in the gap, which either side may hold.", "The cut breaks 22.5 Ba–O (2.98 Å), 2.8 Sb–O (1.99 Å) and 2.8 Y–O (2.23 Å) bonds per nm², for the two new faces together.", "The slab's two sides differ, so its energy and stress are their means, and any pair of numbers is in the order of the terminations.", "The slab is bare and stoichiometric. A learned potential (PET-OMat) chose its cut and starting positions, from which r²SCAN relaxed it, with its middle held. A reconstruction may have been missed.", "The values leave out spin–orbit coupling.", "The remaining notes are on the crystal's structure and ground state.", "The gap in r²SCAN is typically 20 to 30% too narrow, by our tests."], "caution": "Some of these results are doubtful; see the notes after them.", "structure": {"cell": {"a": 8.434}, "sites": [["Ba", "8c", 0.25, 0.25, 0.25], ["Y", "4a", 0, 0, 0], ["Sb", "4b", 0.5, 0.5, 0.5], ["O", "24e", 0.2639, 0, 0]], "relaxed_in": "r²SCAN", "starting_structure": "a calculated one from the Materials Project", "slab": {"atoms": 50, "thickness_A": 21.1, "surface_cell": {"a": 5.96, "b": 5.96, "gamma": 90.0}}}, "values": {"mean_surface_energy_J_per_m2": 1.16, "ionisation_energy_eV": [4.35, 5.56], "electron_affinity_eV": [-0.41, 0.81], "ionisation_energy_hse06_eV": [5.05, 6.23], "electron_affinity_hse06_eV": [-0.68, 0.51], "filled_surface_states_above_valence_top_eV": 0.42, "empty_surface_states_below_conduction_bottom_eV": 1.8, "mean_tensile_surface_stress_averaged_over_directions_N_per_m": 1.9, "outer_atoms_move_out_from_slab_middle_A": [{"O": -0.01}, {"Y": 0.01, "Sb": -0.15, "O": -0.04}]}, "ground_state": {"method": "r²SCAN", "program": "dft", "energy_above_hull_meV_per_atom": 0, "magnetic_order": "none"}, "notes_on_the_results": {"notes": ["The lowest of the face's empty states lies only 1.40 eV under the lower of the two vacuum levels. If it's on that side, it may reach well outside the face."]}, "run_times": {"this_property": ["The learned potential PET-OMat, first guess at the structure, which DFT may not use (10 atoms): 12 s on 4 vCPUs (AMD EPYC).", "The learned potential PET-OMat, screening and relaxations of candidate slabs, 3 runs (at most 128 atoms): from 84 s (1 face) to 5.8 min (7 faces) on 16 vCPUs (AMD EPYC), summing to 8.6 min.", "r²SCAN single point, 5 runs (cell with vacuum): from 19 s (50 atoms, 16 k-points) to 49 s (100 atoms, 8 k-points) on 16 vCPUs (AMD EPYC), summing to 2.4 min.", "r²SCAN single point, 8 runs: from 7 s (10 atoms, 96 k-points) to 2.4 min (40 atoms, 12 k-points, cell with vacuum) on 4 vCPUs, summing to 6.7 min.", "r²SCAN relaxation in a fixed cell, 2 runs (cell with vacuum): 21 s (30 atoms, 9 k-points, 5 steps) and 2.6 min (60 atoms, 6 k-points, 7 steps) on 4 vCPUs (Intel Xeon).", "r²SCAN relaxation in a fixed cell, 4 runs (cell with vacuum): from 20 s (50 atoms, 9 k-points, 5 steps) to 65 s (100 atoms, 6 k-points, 7 steps) on 16 vCPUs (AMD EPYC), summing to 2.3 min.", "r²SCAN single point with band energies, 3 runs (cell with vacuum): from 38 s (50 atoms, 16 k-points, bands at 17 k-points) to 1.7 min (100 atoms, 8 k-points, bands at 18 k-points) on 16 vCPUs (AMD EPYC), summing to 3.3 min.", "r²SCAN single point with band energies (10 atoms, 4×4×4 k-mesh, bands at 1 k-point): 8 s on 4 vCPUs (AMD EPYC).", "HSE06 single point with band energies (10 atoms, 4×4×4 k-mesh, bands at 1 k-point): 12 s on 16 vCPUs (Intel Xeon).", "HSE06 single point, 3 runs (cell with vacuum): from 2.5 min (30 atoms, 9 k-points) to 37 min (60 atoms, 6 k-points) on 16 vCPUs (AMD EPYC), summing to 48 min.", "Together these used 18 vCPU-hours.", "These runs were for 3 cuts of its faces together."]}}